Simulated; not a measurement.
{"material": "amorphous Si₅₄P₃₀Ti₁₆ oxide", "nominal_atomic_percent": {"O": 68.25, "P": 9.52, "Si": 17.14, "Ti": 5.08}, "how_its_cells_were_made": "The learned potential PET-MAD-S 1.6 cooled 6 melts of about 101 atoms (starting temperature 3700 to 4500 K) at 82 to 98 K/ps, with its pressure corrected to DFT's, to 45% of their starting temperature, and then to 300 K in a few ps. VASP, in r²SCAN+rVV10 without spin, then relaxed each glass's atoms and volume at 0 K. Springs kept the hot anions from pairing. So fast a quench leaves more disorder than a real glass has, and the composition may really crystallise or unmix.", "cell": "Number 6 of 6. One cell's values scatter about the glass's.", "atoms_in_the_cell": {"O": 71, "P": 10, "Si": 18, "Ti": 5}, "structure": {"method": "A learned potential's quench, last relaxed in r²SCAN+rVV10 by our DFT code.", "cubic_cell_side_angstrom": 11.445, "positions_angstrom": {"O": [[2.48, 7.21, 2.42], [4.29, 8.12, 4.1], [3.91, 7.87, 10.06], [6.79, 6.03, 1.19], [8.41, 10.67, 3.34], [7.73, 11.08, 8.13], [10.88, 4.1, 8.47], [1.2, 3.3, 10.01], [3.68, 4.53, 5.22], [4.4, 0.98, 6.62], [0.65, 3.31, 2.1], [7.63, 8.5, 7.82], [5.08, 5.08, 7.76], [10.22, 9.08, 5.66], [5.79, 5.66, 3.94], [3.07, 2.75, 7.85], [5.19, 3.13, 3.57], [5.78, 10.34, 3.59], [8.51, 0.04, 5.67], [8.24, 1.68, 3.9], [10.33, 10.82, 7.51], [0.58, 8.98, 7.49], [10.48, 0.48, 4.02], [4.19, 0.99, 9.19], [8.29, 9.52, 10.19], [9.16, 2.46, 1.49], [2.39, 6.61, 5.0], [6.21, 8.89, 5.8], [5.86, 9.65, 9.48], [9.64, 9.58, 0.9], [1.68, 5.79, 0.4], [4.33, 6.1, 0.97], [11.03, 5.82, 2.06], [1.32, 4.36, 4.38], [5.6, 2.67, 8.1], [2.56, 9.95, 8.91], [10.91, 8.22, 2.65], [11.17, 7.54, 0.12], [7.83, 4.17, 2.98], [5.69, 5.96, 10.3], [6.64, 2.01, 1.93], [6.07, 3.77, 5.89], [1.7, 4.93, 6.74], [4.43, 1.07, 2.51], [2.52, 2.43, 3.6], [9.0, 6.69, 3.16], [6.88, 8.3, 3.22], [7.15, 10.16, 1.14], [5.37, 7.59, 7.7], [10.78, 4.97, 10.99], [2.94, 5.21, 9.27], [2.94, 9.58, 6.37], [11.05, 0.76, 0.89], [1.84, 9.08, 4.1], [2.72, 7.42, 7.85], [0.78, 9.82, 0.92], [7.21, 6.59, 6.17], [9.2, 1.76, 7.6], [10.13, 2.47, 10.5], [4.13, 10.21, 11.27], [4.56, 3.16, 1.06], [2.83, 4.62, 2.5], [2.92, 11.44, 4.46], [5.76, 8.05, 0.3], [7.51, 4.19, 7.9], [8.7, 0.42, 11.31], [1.75, 0.38, 10.92], [0.71, 10.78, 5.82], [11.19, 6.52, 4.5], [9.59, 3.89, 5.79], [1.93, 0.36, 2.08]], "P": [[5.16, 2.42, 2.16], [6.09, 4.03, 7.45], [11.1, 9.83, 6.54], [2.25, 5.13, 5.38], [1.72, 3.63, 3.02], [5.66, 6.48, 0.24], [6.63, 7.75, 6.85], [9.05, 0.36, 4.24], [4.29, 1.77, 7.84], [10.56, 6.79, 3.22]], "Si": [[2.83, 5.92, 1.5], [5.2, 4.34, 4.64], [8.94, 0.25, 7.24], [7.12, 9.92, 2.73], [2.94, 0.92, 3.16], [2.11, 10.27, 5.17], [5.69, 8.85, 4.28], [2.73, 7.77, 3.9], [0.99, 11.43, 0.85], [8.03, 2.62, 2.59], [11.01, 8.8, 1.13], [7.36, 9.71, 8.88], [11.07, 3.68, 10.03], [8.44, 10.3, 0.14], [2.23, 8.93, 7.69], [9.78, 1.54, 0.32], [4.93, 8.96, 10.62], [0.07, 6.0, 0.51]], "Ti": [[9.33, 3.61, 7.36], [4.14, 6.59, 8.75], [3.17, 11.17, 10.05], [7.36, 5.91, 2.97], [1.93, 4.04, 8.51]]}}, "density": {"method": "The volume that VASP's r²SCAN+rVV10 gave after the learned potential's quench.", "known_error": "It was 4% from the measured density (root mean square) in 45 oxide glasses and dense films.", "g_per_cm3": 2.43}, "thermal_conductivity": {"method": "Calculated by the harmonic theory of Allen and Feldman, in r²SCAN+rVV10 without spin, by our plane-wave PAW DFT code. That relaxed the cell's atoms again at its volume, to 0.003 eV/Å, and found its force constants by perturbation theory, at 500 eV and Γ. They were interpolated to 4×4×4 wavevectors, with the long-ranged forces of the Born charges. A mode's diffusivity sums its couplings to the others by the heat flux, and we gave that sum's delta function a Gaussian's standard deviation of 1.4 meV, which is four spacings of the lower half of the modes. The modes have Bose–Einstein statistics, and the structure is frozen at every temperature. Anharmonicity, the long free paths of sound waves, any electrons' heat and a film's interfaces are left out.", "known_error": "It usually reads low, and it failed its check on films. For about 55 bulk oxide glasses at room temperature, it gave a median 0.8 of the measured value, and 0.65 to 1.1 for eight in ten. About a quarter of those were measured as diffusivities, which we multiplied by our own heat capacities. For 19 oxide and nitride films the median was 0.8 too, but that range was 0.5 to 1.6, and it predicted the changes between one laboratory's films no better than assuming none. In–Zn and In–Ga–Zn oxides read 0.45 to 0.75, and no oxide of Hf or Zr could be checked. Other temperatures are nearly unchecked, and the cold values can be much lower still, as Si₃N₄'s was at 100 K.", "cautions": ["Some of these results are doubtful; see the notes after them."], "at_300_k_w_per_m_k": 0.761, "along_x_y_and_z_at_300_k_w_per_m_k": [0.747, 0.862, 0.673], "by_temperature_w_per_m_k": {"100 K": 0.417, "150 K": 0.552, "200 K": 0.643, "250 K": 0.71, "300 K": 0.761, "400 K": 0.832, "500 K": 0.878, "600 K": 0.909}, "notes_on_the_results": {"cautions": ["In this cell, some interpolated modes away from Γ are imaginary, and are left out."]}}, "dielectric_response": {"method": "Perturbation theory in r²SCAN+rVV10 by our DFT code, on a shifted 2×2×2 mesh, with the ions' part from the harmonic modes at Γ. One soft mode can dominate that part in a cell.", "known_error": "These weren't themselves checked against measurements. In 356 oxide cells both constants were a median 2% above those of a method in VASP, whose static constant erred by about 25% against measured oxides. That one was 1.6 to 1.8 times too high for five of nine films with much La or Zr, and only 0.4 to 0.6 of the four highest measured constants, those of Nb₂O₅, SrTa₂O₆, LaLuO₃ and a bismuth borate.", "electronic_dielectric_constant": 2.46, "static_dielectric_constant": 5.18, "mean_born_charges_e": {"O": -1.67, "P": 3.67, "Si": 3.42, "Ti": 4.04}}, "run_times": ["r²SCAN+rVV10 relaxation, perturbation theory with a field and Allen–Feldman sums in our DFT code (104 atoms): 504 s on 16 vCPUs (AMD EPYC)."]}